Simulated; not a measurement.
{"formula": "Li4NiNbO6", "space_group": "C2", "property": "band gap", "method": {"name": "HSE06, without phonons or spin–orbit coupling", "program": "dft", "known_error": "In our tests on 44 magnetic insulators of 3d metals, HSE06 missed the measured gap, mostly an edge of absorption, by 0.7 eV on average, and was usually too wide."}, "notes": ["Whether the gap is direct is judged in the zone of the magnetic cell, which is twice as large as the crystal's primitive cell and folds its bands.", "The remaining notes are on the crystal's structure and ground state.", "r²SCAN+U can choose the wrong magnetic order, or give one to a crystal that really has none."], "caution": "The crystal's structure or ground state is in some doubt; see the notes after the results.", "values": {"band_gap_eV": 2.22, "gap_type": "indirect", "least_direct_gap_eV": 2.47, "sizes_of_the_largest_moments_within_atomic_spheres_μB": {"Ni": 0.89}}, "structure": {"cell": {"a": 5.013, "b": 8.864, "c": 5.055, "beta": 107.94}, "sites": [["Li", "2a", 0, 0, 0], ["Li", "2a", 0, 0.3189, 0], ["Li", "2a", 0, 0.6837, 0], ["Li", "2b", 0, 0.1696, 0.5], ["Ni", "2b", 0, 0.8346, 0.5], ["Nb", "2b", 0, 0.5077, 0.5], ["O", "4c", 0.2399, 0.841, 0.2789], ["O", "4c", 0.2319, 0.6627, 0.7393], ["O", "4c", 0.2431, 0.4876, 0.2627]], "relaxed_in": "r²SCAN+U (U = 2.4 eV on Ni)", "starting_structure": "a calculated one from the Open Quantum Materials Database"}, "ground_state": {"method": "r²SCAN+U", "program": "dft", "energy_above_hull_meV_per_atom": 39, "band_gap_eV": 0.81, "magnetic_order": "antiferromagnetic", "kind_of_order_is_decided_in_this_method": false}, "notes_on_the_results": {"notes": ["The remaining notes are on the crystal's structure and ground state.", "The magnetic order is undecided, since the lowest states are too close to rank with confidence.", "The gap depends on the order: in r²SCAN+U and on the same k-points, another state, with a net moment of 1.0 μB per formula unit, has a gap that is 0.18 eV narrower."]}, "run_times": {"this_property": ["HSE06 single point with band energies (24 atoms, 32 k-points, bands at 1 k-point, spin-polarised): 64 s on 16 vCPUs (Intel Xeon)."]}}